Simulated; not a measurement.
{"formula": "AgTa3O8", "space_group": "Ibam", "property": "Bader charges", "method": {"name": "r²SCAN, with Bader's analysis of the density", "program": "our DFT code", "known_error": "In our tests on over 100 crystals, our DFT code's and VASP's mean charges of an element differed by 0.01 e in the median, and by about 0.3 e at most, in perchlorates, where our DFT code's match a calculation with all the electrons."}, "notes": ["Sites are numbered by element in the order of the structure's list, and are given only where an element's atoms differ by 0.05 e or more.", "A Bader charge is not an oxidation state: in a salt it's usually smaller, and in an alloy it also counts how the atoms share the space.", "Our own script averages the atoms' charges, and gives any maximum of the density on a bond between two like atoms of a non-metal or metalloid to those atoms.", "The values leave out spin–orbit coupling.", "The remaining notes are on the crystal's structure and ground state.", "r²SCAN puts Cu's and Ag's filled d levels too high, so such a compound's gap is typically 0.8 to 1.5 eV too narrow, and can close."], "structure": {"cell": {"a": 7.283, "b": 10.523, "c": 6.956}, "sites": [["Ag", "4a", 0, 0, 0.25], ["Ta", "4b", 0.5, 0, 0.25], ["Ta", "8j", 0.2412, 0.2672, 0], ["O", "8j", 0.0066, 0.8242, 0], ["O", "8j", 0.1199, 0.4342, 0], ["O", "16k", 0.1891, 0.3545, 0.2961]], "relaxed_in": "r²SCAN", "starting_structure": "a calculated one from the Materials Project"}, "values": {"mean_charges_e": {"Ag": 0.74, "Ta": 3.06, "O": -1.24}, "charges_of_unlike_sites_e": {"O1": -1.23, "O2": -1.21, "O3": -1.26}, "mean_basin_volumes_Å3": {"Ag": 17.6, "Ta": 8.7, "O": 11.2}}, "ground_state": {"method": "r²SCAN", "program": "our DFT code", "energy_above_hull_meV_per_atom": 10, "magnetic_order": "none"}, "run_times": {"this_property": ["Our DFT code, r²SCAN single point with Bader charges (24 atoms, 144 k-points): 39 s on 4 vCPUs (AMD EPYC)."]}}